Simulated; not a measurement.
{"formula": "Ba7InSb2O2", "space_group": "I4/mmm", "property": "Bader charges", "method": {"name": "r²SCAN+rVV10, with Bader's analysis of the density", "program": "our DFT code", "known_error": "In our tests on over 100 crystals, our DFT code's and VASP's mean charges of an element differed by 0.01 e in the median, and by about 0.3 e at most, in perchlorates, where our DFT code's match a calculation with all the electrons."}, "notes": ["Sites are numbered by element in the order of the structure's list, and are given only where an element's atoms differ by 0.05 e or more.", "A Bader charge is not an oxidation state: in a salt it's usually smaller, and in an alloy it also counts how the atoms share the space.", "Our own script averages the atoms' charges, and gives any maximum of the density on a bond between two like atoms of a non-metal or metalloid to those atoms.", "Electrons between the atoms, as in an electride, count as an atom's unless the density has a maximum there.", "The values leave out spin–orbit coupling.", "The remaining notes are on the crystal's structure and ground state.", "r²SCAN+rVV10 can give a metal moments that are too large, or that the real one lacks, and can choose the wrong order."], "caution": "The crystal's structure or ground state is in some doubt; see the notes after the results.", "structure": {"cell": {"a": 5.32, "c": 29.461}, "sites": [["Ba", "2a", 0, 0, 0], ["Ba", "4e", 0, 0, 0.2008], ["Ba", "8g", 0, 0.5, 0.0974], ["In", "2b", 0, 0, 0.5], ["Sb", "4e", 0, 0, 0.3194], ["O", "4e", 0, 0, 0.0978]], "relaxed_in": "r²SCAN+rVV10", "starting_structure": "a calculated one from the Alexandria database"}, "values": {"mean_charges_e": {"Ba": 1.25, "In": -1.98, "Sb": -1.91, "O": -1.49}, "charges_of_unlike_sites_e": {"Ba1": 1.14, "Ba2": 1.35, "Ba3": 1.23}, "mean_basin_volumes_Å3": {"Ba": 29.6, "In": 56.6, "Sb": 59.6, "O": 16.8}}, "ground_state": {"method": "r²SCAN+rVV10", "program": "our DFT code", "energy_above_hull_meV_per_atom": 15, "magnetic_order": "antiferromagnetic"}, "notes_on_the_results": {"notes": ["The remaining notes are on the crystal's structure and ground state.", "In its magnetic order, a distortion strains the crystal by up to 0.4% and shifts atoms by up to 0.04 Å, which is averaged out in the structure that is given.", "The ground state's bands, in r²SCAN+rVV10, touch or overlap only slightly, and that functional can close a real gap."]}, "run_times": {"this_property": ["Our DFT code, r²SCAN+rVV10 single point with Bader charges, with its SCF unconverged (48 atoms, 144 k-points, spin-polarised): 75 min on 16 vCPUs (Intel Xeon).", "Our DFT code, r²SCAN+rVV10 single point with Bader charges (48 atoms, 144 k-points, spin-polarised): 29 min on 32 vCPUs (AMD EPYC).", "Together these used 35 vCPU-hours."]}}